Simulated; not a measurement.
{"formula": "Cs3HoSb2", "space_group": "Ibam", "property": "band gap", "method": {"name": "HSE06, without phonons or spin–orbit coupling, but for the values that name the coupling", "program": "our DFT code", "known_error": "In our tests on six semiconductors with 4f electrons in the core, HSE06's gap was narrower than the measured one, mostly an edge of absorption, by 0.35 eV on average and by up to 0.6."}, "notes": ["Real 4f levels can lie within the gap, and absorb light below it.", "The remaining notes are on the crystal's structure and ground state.", "Ho is calculated as trivalent, with its 4f electrons held in the core, so their moment and levels are left out. Its PAW file is pslibrary's, regenerated with an added f projector that was set by agreement with VASP.", "The ground state's values with spin–orbit coupling are our DFT code's without it, plus the changes that VASP finds in r²SCAN, since our DFT code can't add it with our PAW files that hold 4f electrons in the core."], "values": {"band_gap_eV": 1.41, "gap_type": "direct", "valence_top_at": "Γ", "conduction_bottom_at": "Γ", "least_direct_gap_eV": 1.41, "band_gap_with_spin_orbit_eV": 1.38, "least_direct_gap_with_spin_orbit_eV": 1.38}, "structure": {"cell": {"a": 8.989, "b": 16.91, "c": 7.707}, "sites": [["Cs", "4a", 0, 0, 0.25], ["Cs", "8j", 0.2291, 0.319, 0], ["Ho", "4b", 0.5, 0, 0.25], ["Sb", "8j", 0.1842, 0.5967, 0]], "relaxed_in": "r²SCAN+rVV10", "starting_structure": "a guess, made by putting other elements into another crystal's structure, and relaxing or resizing it with learned potentials"}, "ground_state": {"method": "r²SCAN+rVV10", "program": "our DFT code", "energy_above_hull_meV_per_atom": 19, "band_gap_eV": 1.11, "band_gap_with_spin_orbit_eV": 1.08, "magnetic_order_without_4f_moments": "none"}, "notes_on_the_results": {"notes": ["The gap with spin–orbit coupling is HSE06's, less the 0.03 eV that the coupling takes from the gap in VASP's r²SCAN on this structure. That is only an estimate. The least direct gap with it is estimated in the same way. The coupling can't be added in our DFT code, since our PAW files with 4f electrons in the core are only scalar-relativistic."]}, "run_times": {"this_property": ["Our DFT code, HSE06 single point with band energies (12 atoms, 32 k-points, bands at 1 k-point): 2.3 min on 32 vCPUs (Intel Xeon)."]}}